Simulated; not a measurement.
{"formula": "SrMnRhP2", "space_group": "I-4m2", "property": "orbital make-up of the electronic states", "method": {"name": "r²SCAN, with Löwdin's projections of the states", "program": "our DFT code", "known_error": "In our tests on 61 crystals, our DFT code and VASP agreed within 0.05 eV on a centre and 1 point on a share nine times in ten, but another choice of orbitals often changes a share by 10 to 60% of itself, and typically moves a centre by 0.1 eV, or by 0.3 for an early metal's d and 0.7 for a metal's p."}, "notes": ["Our DFT code projects the states on free atoms' orbitals, made orthogonal by Löwdin's method, and our own script averages over energy, so counts and shares are approximate.", "A shell's centre is the mean energy of the middle 80% of its filled states, over all its element's atoms, and its marks are the means around their 10% and 90% points. Its count includes its share of the bonds, so a formally empty shell has one too.", "Energies are from the Fermi level, and states are counted down to −12 eV, or −17 for P 3p. A shell may have gaps between its marks, so its centre is a mean and needn't be a level. Weight in a distant band can pull a mark far out, and the centre too.", "Densities of states are of both spins, and are converged to about 5%, except beside narrow peaks and in dips. Those at the Fermi level are averaged over about 0.1 eV, so beside a steep edge they take in its tail.", "The rest of the states lies in shells that aren't named, such as most elements' outer s, or in no orbital, as between the atoms. Most metals' empty p shells aren't projected on, so their neighbours' counts and shares take in part of that weight.", "The empty d shell of Sr is projected on for the shares, and not for the counts.", "The d shell of Sr is wide enough to take in part of the neighbours' states, so its weight at the Fermi level can be too high.", "The remaining notes are on the crystal's structure and ground state.", "r²SCAN can give a metal moments that are too large, or that the real one lacks, and can choose the wrong order."], "caution": "The crystal's structure or ground state is in some doubt; see the notes after the results.", "values": {"filled_shells": {"Mn 3d": {"electrons_per_atom": 5.8, "centre_eV": -2.88, "lower_mark_eV": -5.1, "upper_mark_eV": -0.9}, "Rh 4d": {"electrons_per_atom": 8.4, "centre_eV": -3.45, "lower_mark_eV": -5.7, "upper_mark_eV": -1.1}, "P 3p": {"electrons_per_atom": 4.0, "centre_eV": -4.04, "lower_mark_eV": -5.8, "upper_mark_eV": -1.0}}, "states_at_the_fermi_level_per_eV_per_atom": 0.39, "mean_states_per_eV_per_atom_in_ranges_from_the_fermi_level": {"−1.5 to 0 eV": 0.51, "−0.3 to 0 eV": 0.46, "0 to 0.3 eV": 0.42, "0 to 1.5 eV": 0.57}, "shares_at_the_fermi_level_percent": {"P 3p": 30, "Rh 4d": 28, "Mn 3d": 23, "Sr 4d": 10, "the rest": 9}, "states_at_the_fermi_level_per_eV_per_atom_of_its_element": {"Sr 4d": 0.2, "Mn 3d": 0.46, "Rh 4d": 0.55, "P 3p": 0.29}}, "structure": {"cell": {"a": 3.949, "c": 11.852}, "sites": [["Sr", "2a", 0, 0, 0], ["Mn", "2c", 0, 0.5, 0.25], ["Rh", "2d", 0, 0.5, 0.75], ["P", "4e", 0, 0, 0.3581]], "relaxed_in": "r²SCAN", "starting_structure": "a calculated one from the Open Quantum Materials Database"}, "ground_state": {"method": "r²SCAN", "program": "our DFT code", "energy_above_hull_meV_per_atom": 74, "magnetic_order": "antiferromagnetic"}, "notes_on_the_results": {"notes": ["Within 1.5 eV of the Fermi level the density of states, per eV and atom and averaged over about 0.1 eV, is highest (0.72) at +1.40 eV. Within 1.5 eV of the Fermi level it is lowest (0.38) at +0.05 eV.", "The remaining notes are on the crystal's structure and ground state.", "In its magnetic order, a distortion strains the crystal by up to 0.6% and shifts atoms by up to 0.02 Å, which is averaged out in the structure that is given."]}, "run_times": {"this_property": ["Our DFT code, r²SCAN single point with density of states, 2 runs (10 atoms, 500 k-points, 2,601-point k-mesh for the density of states, spin-polarised): 2.1 to 2.2 min each on 16 vCPUs (AMD EPYC).", "Of these, the runs added for the analysis of the shells (methods run: r²SCAN) used 35 vCPU-minutes.", "Of these, the runs added for the analysis of the Fermi level (methods run: r²SCAN) used 34 vCPU-minutes.", "A calculation may also rest on runs that weren't added for it."]}}